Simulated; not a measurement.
{"formula": "Mg3Bi2", "space_group": "P-3m1", "property": "point defect", "of": {"defect": "O on Bi's site"}, "method": {"name": "HSE06 supercell at one k-point, with the atoms held where r²SCAN+rVV10 left them after a search in PBEsol, and corrected for its size", "program": "VASP 6.6.1, with our DFT code for the band gap and the permittivities, and pydefect 0.10.1 for the correction"}, "notes": ["Charges from +1 to −1 were calculated, in a supercell of 50 atoms whose images lie 10.9 Å apart. There, at one mean-value k-point, away from Γ, VASP relaxed eleven defect structures with PBEsol, and then, with r²SCAN+rVV10, the best at each charge that the defect held. A relaxation stops, often at its first step in the second functional, once it is predicted to gain under 4 meV more in the first or 8 meV in the second, and that gain is counted. One that runs out of steps may have up to 50 meV left. The size correction (after Kumagai and Oba) uses a static permittivity of 27 to 31 by axis, from our DFT code's perturbation theory with r²SCAN. That functional gives this crystal a direct gap of only 0.47 eV, so the permittivity is a rough one, from a coarse k-mesh that avoids the points of high symmetry.", "Only the nearest neighbours are listed, so longer bonds may be left out.", "A shallow level's depth isn't the hybrid's own, since the model takes its mass and permittivity from the study in r²SCAN.", "The remaining notes are on the crystal's structure and ground state.", "Without spin–orbit coupling, the gap in r²SCAN+rVV10 of a compound of Pb, Bi or Po can be far wider than the real one, as it is in PbTe and Bi₂Te₃.", "With spin–orbit coupling a gap in r²SCAN+rVV10 is usually too narrow, so it needn't be nearer the real one than the gap without."], "caution": "Some of these results are doubtful; see the notes after them.", "values": {"host_band_gap_eV": 0.24, "stable_charges": [1, 0], "transition_levels": [{"charges": "+1/0", "above_valence_band_eV": 0.24, "below_conduction_band_eV": 0.0, "kind": "shallow donor"}]}, "structure": {"cell": {"a": 4.647, "c": 7.373}, "sites": [["Mg", "1a", 0, 0, 0], ["Mg", "2d", "1/3", "2/3", 0.3711], ["Bi", "2d", "1/3", "2/3", 0.7773]], "relaxed_in": "r²SCAN+rVV10", "starting_structure": "a calculated one from the Materials Project"}, "ground_state": {"method": "r²SCAN+rVV10", "program": "our DFT code", "energy_above_hull_meV_per_atom": 0, "magnetic_order": "none"}, "notes_on_the_results": {"notes": ["VASP then ran HSE06 on two of the defect's structures and on the perfect cell, with the atoms held. Those are the states that were stable in r²SCAN or might become so, and the hybrid hasn't tested any other charge. The valence-band top is the perfect cell's highest level, moved by r²SCAN's step from its k-point to the true top, and the gap of 0.2 eV is HSE06's by our DFT code. Spin–orbit coupling is left out, and may narrow that gap by up to about 1 eV.", "As the Fermi level rises through the gap, the defect's charge goes from +1 to 0. (+1/0) is shallow: no deeper state of its electron was found, and a hydrogen-like model with a calculated band mass of 0.18 free-electron masses binds it by under 0.01 eV. No negative state was found to be stable in the gap.", "Counting from the valence-band top, the study from r²SCAN+rVV10's energies, in the same gap, has (+1/0) shallow, under 0.01 eV from the conduction-band bottom by a hydrogen-like model.", "At a charge of +1, it has 4 Mg at 2.04 Å, where Bi had 7 Mg at 2.90 to 3.15 Å (of which 3 Mg are now 4.41 to 4.52 Å away), and lies 1.4 Å off the site.", "In HSE06 some of the charge is in a band at a charge of 0, so that state is left out.", "At a charge of +1 at least one starting structure didn't settle, or rearranged the whole cell, and is left out.", "These further numbers aren't settled. A state at a charge of 0 isn't counted, since some of the charge is in a band. If it is counted, then by HSE06's own states, at +1 and 0, (+1/0) lies 0.12 eV inside the conduction band. The energy of so spread an electron depends on the cell. At its one k-point, the perfect crystal's lowest empty level lies 0.23 eV above the conduction-band bottom, and the electron gains up to 0.09 eV by exchange with itself.", "The remaining notes are on the crystal's structure and ground state.", "Spin–orbit coupling takes the ground state's density of states at the Fermi level from 0.00 to 0.03 per eV per atom."], "on_the_method": {"known_error": "Twenty donors' levels were 0.13 eV from measured ones on average, but the eight deeper than 0.1 eV were 0.3 off and the worst 1.2."}}, "run_times": {"this_property": ["Our DFT code, r²SCAN single point, 2 runs (5 atoms): 4 s (75 k-points) and 11 s (320 k-points) on 4 vCPUs (Intel Xeon).", "Our DFT code, r²SCAN single point with band energies, 4 runs (5 atoms, 240 k-points): from 4 s (bands at 4 k-points) to 10 s (bands at 118 k-points) on 4 vCPUs, summing to 24 s.", "Our DFT code, HSE06 single point with band energies, 4 runs (5 atoms, 144 k-points): from 16 s (bands at 2 k-points) to 49 s (bands at 4 k-points) on 16 vCPUs, summing to 2.3 min.", "Our DFT code, r²SCAN single point with band energies (5 atoms, 196 k-points, bands at 4 k-points): 6 s on 4 vCPUs (Intel Xeon).", "Our DFT code, r²SCAN DFPT permittivity and Born charges with their ground state (5 atoms, 75 k-points): 2.3 min on 4 vCPUs (Intel Xeon).", "Our DFT code, r²SCAN DFPT Γ-point phonons with their ground state (5 atoms, 75 k-points): 4.1 min on 4 vCPUs (Intel Xeon).", "pydefect, finite-size charge corrections, 11 runs: 2 to 3 s each on 4 vCPUs, summing to 26 s.", "Its runs, timed or not, include those on the perfect crystal, and the semilocal search for the defect's structures."]}}